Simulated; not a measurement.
{"formula": "LaCuGe", "space_group": "P6_3/mmc", "property": "electric field gradients and quadrupole couplings", "method": {"name": "r²SCAN", "program": "dft", "known_error": "In our tests on 74 crystals, 83 quadrupole couplings of various elements lay typically 10% from the measured ones, and within 25% four times in five, though small ones can be far off."}, "notes": ["The gradients are for atoms at rest. Vzz is the tensor's principal value of largest size. A coupling is the size of eQVzz/h, for the isotope's tabulated quadrupole moment Q (Stone, IAEA, INDC(NDS)-0833, 2021)."], "caution": "Some of these results are doubtful; see the notes after them.", "values": {"sites": {"La": {"Vzz_1e21_V_per_m2": -2.55, "asymmetry": 0.0, "isotope": "139La", "quadrupole_coupling_size_MHz": 12.7, "highest_NQR_line_MHz": 2.72}, "Cu": {"Vzz_1e21_V_per_m2": 9.01, "asymmetry": 0.0, "Vzz_axis": "along c", "isotope": "63Cu", "quadrupole_coupling_size_MHz": 48.0, "highest_NQR_line_MHz": 24.0}, "Ge": {"Vzz_1e21_V_per_m2": -2.78, "asymmetry": 0.0, "isotope": "73Ge", "quadrupole_coupling_size_MHz": 13.2, "highest_NQR_line_MHz": 2.2}}}, "structure": {"cell": {"a": 4.309, "c": 8.222}, "sites": [["La", "2a", 0, 0, 0], ["Cu", "2c", "1/3", "2/3", 0.25], ["Ge", "2d", "1/3", "2/3", 0.75]], "relaxed_in": "r²SCAN", "starting_structure": "a calculated one from the Alexandria database"}, "ground_state": {"method": "r²SCAN", "program": "dft", "energy_above_hull_meV_per_atom": 0, "magnetic_order": "none"}, "notes_on_the_results": {"notes": ["By Löwdin's projections, Cu's d orbitals hold 9.70 electrons, and dxy + dx²−y² − (dxz + dyz)/2 − dz² is −0.04, with z along the axis of Vzz. These counts move charge from anions to cations, so they compare only between sites with like neighbours, and to about 0.03 electron. A positive imbalance makes Vzz more positive, but uneven p orbitals, which aren't counted, often outweigh it.", "At La and Ge, a coarser mesh of k-points may change the gradient by up to a quarter, or by 0.04 × 10²¹ V/m² where it is small.", "The remaining notes are on the crystal's structure and ground state.", "Learned potentials relaxed some other structures of this formula and put them higher, and DFT didn't calculate them, so one may still be lower."]}, "run_times": {"this_property": ["r²SCAN single point with electric field gradients, 2 runs (6 atoms): 34 s (1,800 k-points) and 48 s (3,610 k-points) on 4 vCPUs (AMD EPYC).", "r²SCAN single point (6 atoms, 864 k-points): 20 s on 4 vCPUs (AMD EPYC).", "Together these used 6.8 vCPU-minutes."]}}